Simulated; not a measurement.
{"formula": "YbVO4", "space_group": "I4_1/amd", "property": "relaxed structure and ground state", "method": {"name": "SCAN", "program": "VASP 6.6.1", "in_general": "The crystal is relaxed with density functional theory in VASP, a plane-wave PAW code, using SCAN, a meta-GGA functional, with spin. DFT starts from a learned potential's guess (PET-MAD or PET-OMat) where that lies near the starting structure, and from the starting structure too where the guess goes far. A few collinear magnetic orders are tried wherever a moment survives, and the relaxation keeps the starting symmetry unless such an order lowers it. All this is at 0 K, for perfectly ordered crystals, without zero-point energy, spin–orbit coupling, a Hubbard U or long-range dispersion forces. VASP gives the energies, forces and stresses, and our own optimiser moves the atoms and the cell, with the stress corrected for the finite cutoff."}, "notes": ["Yb's 4f electrons are in the valence. Functionals often place such levels poorly, and we haven't tested SCAN on them."], "caution": "Some of these results are doubtful; see the notes after them.", "values": {"volume_Å3_per_atom": 12.72, "density_g_per_cm3": 6.26, "formation_energy_eV_per_atom": -3.085, "band_gap_eV": 1.01, "least_direct_gap_eV": 1.03, "magnetic_order": "ferromagnetic", "net_spin_moment_μB_per_formula_unit": 1.0, "largest_atomic_spin_moment_μB": 0.96}, "structure": {"origin_choice": 2, "cell": {"a": 7.013, "c": 6.209}, "sites": [["Yb", "4a", 0, 0.75, 0.125], ["V", "4b", 0, 0.25, 0.375], ["O", "16h", 0, 0.0634, 0.1994]], "relaxed_in": "SCAN", "starting_structure": "a calculated one from the Materials Project", "before_relaxation": {"space_group": "I4_1/amd", "origin_choice": 2, "cell": {"a": 7.285, "c": 6.414}, "sites": [["Yb", "4a", 0, 0.75, 0.125], ["V", "4b", 0, 0.25, 0.375], ["O", "16h", 0, 0.0632, 0.2066]]}}, "notes_on_the_results": {"notes": ["Relaxed YbVO₄: space group I4_1/amd, 12 atoms in the primitive cell, 12.72 Å³ per atom, 6.26 g/cm³", "Neighbours: Yb has 8 O (4 at 2.25 and 4 at 2.40 Å) [distorted YbO₈ triangular dodecahedron]. V has 4 O at 1.70 Å [VO₄ tetrahedron, angles 100 to 114°]. O has 1 V at 1.70 Å and 2 Yb at 2.25 and 2.40 Å. The shortest Yb–V distance is 3.10 Å, Yb–Yb 3.83 Å and V–V 3.83 Å.", "Formation energy: −3.085 eV per atom, from fcc Yb (space group Fm-3m), bcc V (space group Im-3m, ferromagnetic in SCAN, unlike the real metal) and O₂ molecules.", "Magnetism: undecided, since the states that were compared may fill their orbitals differently. The results here are for the one that ends lowest, which is ferromagnetic, with a net moment of 1.00 μB per formula unit (μ₀M = 0.153 T). The moments within atomic spheres, whose radii are about 0.4 of each atom's shortest bond and so grow with it, are Yb 0.96 μB.", "This is the lowest state found from 20 collinear starts (one more did not converge). On one structure close to the final one, rougher runs with fewer k-points give the states these energies in meV per Yb, by the share of Yb–Yb pairs that are opposed: half at 3.83 Å and none at 5.86 Å, −1.8; parallel, 0; all at 3.83 Å and none at 5.86 Å, +0.1; 1/4 at 3.83 Å and half at 5.86 Å, +4.3. With each relaxed and with the full k-points, the best other state lies 97 meV per Yb higher. The list leaves out further states, from +4.4 up.", "In our runs on such 4f spins, the parallel order and the best opposed one mostly lie within a few meV, so a difference this large probably comes from another filling of the 4f orbitals. It isn't counted as a coupling of the spins, and the order is in doubt.", "The starting symmetry leaves electrons in a partly filled degenerate level, so strains that split it were tried too, and led to this state.", "Parallel spins gain 298 meV per Yb on leaving the crystal's symmetry, under which the electrons share a degenerate level's orbitals equally. That comes from filling some of those orbitals rather than others, together with the distortion, and mostly from the filling if the atoms hardly move.", "Spin–orbit coupling, which is left out here, splits an f shell's levels by itself, so the real crystal may have no such gain and no such distortion.", "That distortion strains the crystal by up to 0.3% and shifts atoms by up to 0.01 Å, which is averaged out in the structure above.", "Band gap (SCAN): 1.01 eV, indirect, from a point near k = (0, 0, 0.74) to a point near k = (0, 0, 0.4). Both edges belong to the minority spin. The least direct gap within one spin is 1.03 eV, at a point near k = (0, 0, 0.53). Here k is in the reciprocal axes of the conventional cell."], "on_the_method": {"caveats": ["In our runs on such 4f spins, the parallel order and the best opposed one mostly lie within a few meV, so a difference this large probably comes from another filling of the 4f orbitals. It isn't counted as a coupling of the spins, and the order is in doubt."]}}, "run_times": {"this_calculation": ["VASP, SCAN single point, 16 runs (12 atoms, light settings): from 9.0 min (32 k-points, spin-polarised) to 23 min (4×4×4 k-mesh, spin-polarised) on 4 vCPUs (AMD EPYC), summing to 4.3 h.", "VASP, SCAN single point, 14 runs (spin-polarised): from 16 min (12 atoms, 5×5×5 k-mesh) to 3.9 h (24 atoms, 32 k-points, light settings) on 16 vCPUs (AMD EPYC), summing to 23 h.", "The learned potential PET-OMat, finite-difference Hessian to precondition DFT's relaxation, 6 runs: from 8 s (12 atoms) to 11 s (24 atoms) on 4 vCPUs, summing to 58 s.", "VASP, SCAN relaxation, 6 runs (spin-polarised): from 55 min (12 atoms, 5×5×5 k-mesh, 7 steps) to 5.4 h (24 atoms, 18 k-points, 4 steps) on 16 vCPUs (AMD EPYC), summing to 17 h.", "VASP, SCAN single point, unfinished (48 atoms, 32 k-points, spin-polarised, light settings): 6.0 h on 16 vCPUs (AMD EPYC).", "VASP, SCAN relaxation, unfinished (24 atoms, 32 k-points, spin-polarised): 6.0 h on 16 vCPUs (AMD EPYC).", "VASP, SCAN single point with band energies (12 atoms, 5×5×5 k-mesh, bands at 157 k-points, spin-polarised): 2.7 h on 16 vCPUs (AMD EPYC).", "Together these used 904 vCPU-hours."]}}